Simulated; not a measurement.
{"material": "amorphous Si₀.₇Er₀.₃O₁.₈₅ on 4H-SiC", "family": "amorphous insulators on GaN and silicon carbide", "design": {"channel": "4H-SiC", "host": "Si", "guest": "Er", "share": 0.3, "nitrogen": 0}, "what": "one periodic stack of amorphous Si₀.₇Er₀.₃O₁.₈₅ and 4H-SiC(0001), with two interfaces", "formula": "Er10C120H24O75Si144", "method": "Quenched from the melt with the learned potential PET-MAD, and partly relaxed in r²SCAN (our DFT code) with the channel's inner planes held. The barriers use this stack's line-up, HSE06 edges for the channel, and dielectric-dependent PBE0 edges for the vibrating glass. The channel is two mirrored halves, whose backs are capped with hydrogen and face each other across a gap.", "check_against_measurements": {"summary": "Barriers for holes were compared with 18 photoemission values from three groups, mostly of simple oxides on GaN. A change of insulator within one group's values was 0.63 eV off, against 1.03 eV for predicting no change, but among the metal oxides alone it was hardly better than predicting no change. Barriers for electrons failed the same check (1.6 eV off, no better than no change), and oxynitrides, the interface's own dipole and the other properties are unchecked.", "properties": {"barrier for holes": {"bar": "missed, with an error in a change of 0.63 eV, where 0.5 was allowed and predicting no change gives 1.03", "least_change_taken_as_resolved": "0.65 eV"}}, "failed": {"barrier for electrons": "an error in a change of 1.63 eV, against a bar of 0.50 and 1.60 for predicting no change"}}, "known_limit": "Against 12 measured cases on GaN and SiC, ten of this method's conduction edges were within about 0.8 eV, as often high as low. MgO's was about 3 eV too low, and that of an oxide of Al and Ti 1.5 eV too high. So a change in the barrier for electrons between insulators was no better than predicting none. Where our DFT code holds a lanthanide's 4f shell in the core, it uses pslibrary's PAW files with an added f projector. That projector was set by agreement with VASP, so a repeat in VASP isn't wholly independent.", "caveats": ["The learned potential treated Er as Y. DFT has Er with its 4f shell in the core, so the edges leave out any 4f levels.", "By our own rule, a cell is partly crystallised if its cations' strongest Bragg peak is over half a perfect crystal's. Glassy ones have 0.15 to 0.4 of it, and some lie between.", "The hybrid's gaps of these glasses can miss those of real films by about 2 eV either way. Silica's is 9.9 eV against a measured 8.9 (Afanas'ev and Stesmans, 2000), and MgO's barriers on GaN are 2.3 eV for holes and 0.1 for electrons, against a measured 1.2 and 2.8 (Supardan and colleagues, 2019)."], "against_photoemission": "This very pair wasn't compared. In the check's SiO₂ on 4H-SiC, the insulator's conduction edge over the channel's valence edge is 0.13 eV above one group's measured value, and the barrier for holes is 0.88 eV above one group's measured value. This design may miss by another amount.", "quench_ps": 13.8, "partly_crystallised": false, "strongest_bragg_peak_of_the_cations": 0.244, "barriers_ev": {"electrons": 2.37, "holes": 2.387}, "r2scan_gap_at_one_k_point_ev": 1.8, "largest_force_left_ev_angstrom": 0.048, "structure_from_learned_potential": {"lattice_angstrom": [[9.228, 5.328, 0.0], [-9.228, 5.328, 0.0], [0.0, 0.0, 45.961]], "sites_fractional": [["Si", 0.0035, 0.5043, 0.5965], ["Si", 0.1653, 0.8347, 0.5969], ["Si", 0.0005, 0.0048, 0.5998], ["Si", 0.1666, 0.3368, 0.5992], ["Si", 0.3372, 0.6726, 0.5968], ["Si", 0.3393, 0.1682, 0.5958], ["Si", 0.5018, 0.5042, 0.5938], ["Si", 0.6727, 0.8338, 0.5945], ["Si", 0.5009, 0.9991, 0.5951], ["Si", 0.6685, 0.337, 0.5952], ["Si", 0.8372, 0.668, 0.5939], ["Si", 0.8349, 0.1725, 0.5987], ["C", 0.1703, 0.6711, 0.5827], ["C", 0.3341, 0.0002, 0.5825], ["C", 0.1698, 0.169, 0.5849], ["C", 0.3328, 0.5027, 0.5836], ["C", 0.5051, 0.8349, 0.5822], ["C", 0.5013, 0.336, 0.5819], ["C", 0.6699, 0.6684, 0.5805], ["C", 0.836, 0.005, 0.5839], ["C", 0.6675, 0.1686, 0.5832], ["C", 0.8353, 0.5009, 0.582], ["C", 0.0014, 0.8386, 0.5832], ["C", 0.0012, 0.3349, 0.5834], ["Si", 0.1673, 0.6674, 0.5417], ["Si", 0.3329, 0.9997, 0.5414], ["Si", 0.1667, 0.1669, 0.5426], ["Si", 0.3321, 0.5002, 0.5419], ["Si", 0.5008, 0.8334, 0.5412], ["Si", 0.4999, 0.3335, 0.541], ["Si", 0.6672, 0.6671, 0.5403], ["Si", 0.8343, 0.0014, 0.5421], ["Si", 0.6673, 0.167, 0.5417], ["Si", 0.8337, 0.4998, 0.5411], ["Si", 0.0005, 0.835, 0.5418], ["Si", 0.0002, 0.3332, 0.5422], ["C", 0.1667, 0.5, 0.5279], ["C", 0.3333, 0.8333, 0.5279], ["C", 0.1667, 1.0, 0.5279], ["C", 0.3333, 0.3333, 0.5279], ["C", 0.5, 0.6667, 0.5279], ["C", 0.5, 0.1667, 0.5279], ["C", 0.6667, 0.5, 0.5279], ["C", 0.8333, 0.8333, 0.5279], ["C", 0.6667, 1.0, 0.5279], ["C", 0.8333, 0.3333, 0.5279], ["C", 0.0, 0.6667, 0.5279], ["C", 0.0, 0.1667, 0.5279], ["Si", 0.1667, 0.5, 0.4867], ["Si", 0.3333, 0.8333, 0.4867], ["Si", 0.1667, 1.0, 0.4867], ["Si", 0.3333, 0.3333, 0.4867], ["Si", 0.5, 0.6667, 0.4867], ["Si", 0.5, 0.1667, 0.4867], ["Si", 0.6667, 0.5, 0.4867], ["Si", 0.8333, 0.8333, 0.4867], ["Si", 0.6667, 1.0, 0.4867], ["Si", 0.8333, 0.3333, 0.4867], ["Si", 0.0, 0.6667, 0.4867], ["Si", 0.0, 0.1667, 0.4867], ["C", 0.1667, 0.6667, 0.473], ["C", 0.3333, 0.0, 0.473], ["C", 0.1667, 0.1667, 0.473], ["C", 0.3333, 0.5, 0.473], ["C", 0.5, 0.8333, 0.473], ["C", 0.5, 0.3333, 0.473], ["C", 0.6667, 0.6667, 0.473], ["C", 0.8333, 0.0, 0.473], ["C", 0.6667, 0.1667, 0.473], ["C", 0.8333, 0.5, 0.473], ["C", 0.0, 0.8333, 0.473], ["C", 0.0, 0.3333, 0.473], ["Si", 0.1667, 0.6667, 0.4319], ["Si", 0.3333, 0.0, 0.4319], ["Si", 0.1667, 0.1667, 0.4319], ["Si", 0.3333, 0.5, 0.4319], ["Si", 0.5, 0.8333, 0.4319], ["Si", 0.5, 0.3333, 0.4319], ["Si", 0.6667, 0.6667, 0.4319], ["Si", 0.8333, 0.0, 0.4319], ["Si", 0.6667, 0.1667, 0.4319], ["Si", 0.8333, 0.5, 0.4319], ["Si", 0.0, 0.8333, 0.4319], ["Si", 0.0, 0.3333, 0.4319], ["C", 1.0, 0.5, 0.4183], ["C", 0.1667, 0.8333, 0.4183], ["C", 0.0, 0.0, 0.4183], ["C", 0.1667, 0.3333, 0.4183], ["C", 0.3333, 0.6667, 0.4183], ["C", 0.3333, 0.1667, 0.4183], ["C", 0.5, 0.5, 0.4183], ["C", 0.6667, 0.8333, 0.4183], ["C", 0.5, 1.0, 0.4183], ["C", 0.6667, 0.3333, 0.4183], ["C", 0.8333, 0.6667, 0.4183], ["C", 0.8333, 0.1667, 0.4183], ["Si", 1.0, 0.5, 0.3771], ["Si", 0.1667, 0.8333, 0.3771], ["Si", 0.0, 0.0, 0.3771], ["Si", 0.1667, 0.3333, 0.3771], ["Si", 0.3333, 0.6667, 0.3771], ["Si", 0.3333, 0.1667, 0.3771], ["Si", 0.5, 0.5, 0.3771], ["Si", 0.6667, 0.8333, 0.3771], ["Si", 0.5, 1.0, 0.3771], ["Si", 0.6667, 0.3333, 0.3771], ["Si", 0.8333, 0.6667, 0.3771], ["Si", 0.8333, 0.1667, 0.3771], ["C", 0.1667, 0.6667, 0.3634], ["C", 0.3333, 0.0, 0.3634], ["C", 0.1667, 0.1667, 0.3634], ["C", 0.3333, 0.5, 0.3634], ["C", 0.5, 0.8333, 0.3634], ["C", 0.5, 0.3333, 0.3634], ["C", 0.6667, 0.6667, 0.3634], ["C", 0.8333, 0.0, 0.3634], ["C", 0.6667, 0.1667, 0.3634], ["C", 0.8333, 0.5, 0.3634], ["C", 0.0, 0.8333, 0.3634], ["C", 0.0, 0.3333, 0.3634], ["H", 0.1667, 0.6667, 0.3401], ["H", 0.3333, 0.0, 0.3401], ["H", 0.1667, 0.1667, 0.3401], ["H", 0.3333, 0.5, 0.3401], ["H", 0.5, 0.8333, 0.3401], ["H", 0.5, 0.3333, 0.3401], ["H", 0.6667, 0.6667, 0.3401], ["H", 0.8333, 0.0, 0.3401], ["H", 0.6667, 0.1667, 0.3401], ["H", 0.8333, 0.5, 0.3401], ["H", 0.0, 0.8333, 0.3401], ["H", 0.0, 0.3333, 0.3401], ["Si", 0.9938, 0.501, 0.0007], ["Si", 0.1651, 0.8365, 0.0077], ["Si", 0.0003, 0.0037, 0.9965], ["Si", 0.1674, 0.3365, 0.999], ["Si", 0.3345, 0.6746, 0.9987], ["Si", 0.3276, 0.1694, 0.0007], ["Si", 0.4931, 0.4974, 0.9985], ["Si", 0.6667, 0.838, 0.999], ["Si", 0.4966, 0.9998, 0.9997], ["Si", 0.6638, 0.3373, 0.0023], ["Si", 0.83, 0.667, 0.0013], ["Si", 0.835, 0.1724, 0.9987], ["C", 0.1647, 0.6678, 0.0132], ["C", 0.3313, 0.0027, 0.0147], ["C", 0.1615, 0.1683, 0.0136], ["C", 0.3319, 0.5051, 0.0128], ["C", 0.4998, 0.8357, 0.0137], ["C", 0.4964, 0.335, 0.0143], ["C", 0.6624, 0.667, 0.0124], ["C", 0.8345, 0.0039, 0.0122], ["C", 0.6657, 0.1687, 0.013], ["C", 0.8313, 0.5023, 0.0157], ["C", 0.9972, 0.836, 0.0133], ["C", 0.0012, 0.3378, 0.013], ["Si", 0.1666, 0.6661, 0.0554], ["Si", 0.3336, 0.001, 0.0558], ["Si", 0.165, 0.1671, 0.0544], ["Si", 0.3335, 0.501, 0.0542], ["Si", 0.5005, 0.8335, 0.0546], ["Si", 0.4993, 0.3342, 0.055], ["Si", 0.665, 0.6661, 0.0542], ["Si", 0.8339, 0.0013, 0.0539], ["Si", 0.6669, 0.1666, 0.0545], ["Si", 0.8327, 0.4999, 0.0558], ["Si", 0.9992, 0.8344, 0.0554], ["Si", 0.0001, 0.3335, 0.0544], ["C", 0.1667, 0.5, 0.0684], ["C", 0.3333, 0.8333, 0.0684], ["C", 0.1667, 1.0, 0.0684], ["C", 0.3333, 0.3333, 0.0684], ["C", 0.5, 0.6667, 0.0684], ["C", 0.5, 0.1667, 0.0684], ["C", 0.6667, 0.5, 0.0684], ["C", 0.8333, 0.8333, 0.0684], ["C", 0.6667, 1.0, 0.0684], ["C", 0.8333, 0.3333, 0.0684], ["C", 0.0, 0.6667, 0.0684], ["C", 0.0, 0.1667, 0.0684], ["Si", 0.1667, 0.5, 0.1096], ["Si", 0.3333, 0.8333, 0.1096], ["Si", 0.1667, 1.0, 0.1096], ["Si", 0.3333, 0.3333, 0.1096], ["Si", 0.5, 0.6667, 0.1096], ["Si", 0.5, 0.1667, 0.1096], ["Si", 0.6667, 0.5, 0.1096], ["Si", 0.8333, 0.8333, 0.1096], ["Si", 0.6667, 1.0, 0.1096], ["Si", 0.8333, 0.3333, 0.1096], ["Si", 0.0, 0.6667, 0.1096], ["Si", 0.0, 0.1667, 0.1096], ["C", 0.1667, 0.6667, 0.1233], ["C", 0.3333, 0.0, 0.1233], ["C", 0.1667, 0.1667, 0.1233], ["C", 0.3333, 0.5, 0.1233], ["C", 0.5, 0.8333, 0.1233], ["C", 0.5, 0.3333, 0.1233], ["C", 0.6667, 0.6667, 0.1233], ["C", 0.8333, 0.0, 0.1233], ["C", 0.6667, 0.1667, 0.1233], ["C", 0.8333, 0.5, 0.1233], ["C", 0.0, 0.8333, 0.1233], ["C", 0.0, 0.3333, 0.1233], ["Si", 0.1667, 0.6667, 0.1644], ["Si", 0.3333, 0.0, 0.1644], ["Si", 0.1667, 0.1667, 0.1644], ["Si", 0.3333, 0.5, 0.1644], ["Si", 0.5, 0.8333, 0.1644], ["Si", 0.5, 0.3333, 0.1644], ["Si", 0.6667, 0.6667, 0.1644], ["Si", 0.8333, 0.0, 0.1644], ["Si", 0.6667, 0.1667, 0.1644], ["Si", 0.8333, 0.5, 0.1644], ["Si", 0.0, 0.8333, 0.1644], ["Si", 0.0, 0.3333, 0.1644], ["C", 1.0, 0.5, 0.1779], ["C", 0.1667, 0.8333, 0.1779], ["C", 0.0, 0.0, 0.1779], ["C", 0.1667, 0.3333, 0.1779], ["C", 0.3333, 0.6667, 0.1779], ["C", 0.3333, 0.1667, 0.1779], ["C", 0.5, 0.5, 0.1779], ["C", 0.6667, 0.8333, 0.1779], ["C", 0.5, 1.0, 0.1779], ["C", 0.6667, 0.3333, 0.1779], ["C", 0.8333, 0.6667, 0.1779], ["C", 0.8333, 0.1667, 0.1779], ["Si", 1.0, 0.5, 0.2191], ["Si", 0.1667, 0.8333, 0.2191], ["Si", 0.0, 0.0, 0.2191], ["Si", 0.1667, 0.3333, 0.2191], ["Si", 0.3333, 0.6667, 0.2191], ["Si", 0.3333, 0.1667, 0.2191], ["Si", 0.5, 0.5, 0.2191], ["Si", 0.6667, 0.8333, 0.2191], ["Si", 0.5, 1.0, 0.2191], ["Si", 0.6667, 0.3333, 0.2191], ["Si", 0.8333, 0.6667, 0.2191], ["Si", 0.8333, 0.1667, 0.2191], ["C", 0.1667, 0.6667, 0.2328], ["C", 0.3333, 0.0, 0.2328], ["C", 0.1667, 0.1667, 0.2328], ["C", 0.3333, 0.5, 0.2328], ["C", 0.5, 0.8333, 0.2328], ["C", 0.5, 0.3333, 0.2328], ["C", 0.6667, 0.6667, 0.2328], ["C", 0.8333, 0.0, 0.2328], ["C", 0.6667, 0.1667, 0.2328], ["C", 0.8333, 0.5, 0.2328], ["C", 0.0, 0.8333, 0.2328], ["C", 0.0, 0.3333, 0.2328], ["H", 0.1667, 0.6667, 0.2561], ["H", 0.3333, 0.0, 0.2561], ["H", 0.1667, 0.1667, 0.2561], ["H", 0.3333, 0.5, 0.2561], ["H", 0.5, 0.8333, 0.2561], ["H", 0.5, 0.3333, 0.2561], ["H", 0.6667, 0.6667, 0.2561], ["H", 0.8333, 0.0, 0.2561], ["H", 0.6667, 0.1667, 0.2561], ["H", 0.8333, 0.5, 0.2561], ["H", 0.0, 0.8333, 0.2561], ["H", 0.0, 0.3333, 0.2561], ["O", 0.0153, 0.7088, 0.6832], ["O", 0.9937, 0.5443, 0.8778], ["Er", 0.3433, 0.6802, 0.7094], ["Si", 0.4297, 0.846, 0.6529], ["O", 0.0675, 0.8175, 0.8985], ["Si", 0.1282, 0.722, 0.8847], ["O", 0.1827, 0.3425, 0.9634], ["O", 0.8036, 0.0311, 0.9193], ["O", 0.239, 0.4955, 0.8033], ["O", 0.2653, 0.4426, 0.8669], ["O", 0.3326, 0.5456, 0.7476], ["Si", 0.1524, 0.8411, 0.6677], ["O", 0.7491, 0.8917, 0.7955], ["O", 0.0038, 0.5141, 0.6309], ["O", 0.2967, 0.8207, 0.6753], ["O", 0.1987, 0.7475, 0.8522], ["O", 0.1647, 0.3395, 0.6345], ["O", 0.5565, 0.468, 0.7222], ["O", 0.4488, 0.331, 0.8646], ["Si", 0.5176, 0.1058, 0.8104], ["O", 0.6103, 0.9058, 0.7493], ["O", 0.4686, 0.4759, 0.9628], ["O", 0.6682, 0.1849, 0.9244], ["O", 0.3573, 0.7001, 0.6321], ["O", 0.8156, 0.5021, 0.9191], ["Er", 0.1878, 0.1869, 0.6671], ["O", 0.7978, 0.9205, 0.7092], ["Si", 0.7631, 0.0098, 0.732], ["Si", 0.8489, 0.4147, 0.8942], ["Si", 0.6498, 0.2216, 0.7055], ["O", 0.6683, 0.8423, 0.9641], ["O", 0.1317, 0.4999, 0.7025], ["O", 0.3078, 0.301, 0.9144], ["Er", 0.1141, 0.331, 0.7317], ["O", 0.8211, 0.663, 0.6297], ["O", 0.0106, 0.9232, 0.78], ["O", 0.3604, 0.2682, 0.7636], ["Si", 0.8111, 0.1826, 0.9291], ["Si", 0.9197, 0.0015, 0.7866], ["O", 0.3244, 0.6924, 0.9639], ["O", 0.1844, 0.9942, 0.6792], ["O", 0.2671, 0.2059, 0.8173], ["Si", 0.5253, 0.2301, 0.87], ["O", 0.6029, 0.0302, 0.7984], ["Er", 0.8467, 0.6017, 0.7124], ["Er", 0.4665, 0.1468, 0.9371], ["O", 0.3452, 0.0271, 0.7967], ["O", 0.8541, 0.1944, 0.9637], ["Si", 0.8245, 0.5064, 0.9532], ["O", 0.4901, 0.9846, 0.6308], ["Si", 0.6046, 0.89, 0.7847], ["Si", 0.6801, 0.8595, 0.9286], ["Si", 0.372, 0.1998, 0.7936], ["O", 0.1578, 0.8377, 0.632], ["Si", 0.3114, 0.6095, 0.778], ["Si", 0.4286, 0.2962, 0.731], ["Er", 0.1124, 0.8207, 0.8067], ["O", 0.6852, 0.811, 0.6314], ["Si", 0.5151, 0.4981, 0.6892], ["O", 0.0031, 0.9886, 0.9619], ["Er", 0.9914, 0.3857, 0.6663], ["O", 0.676, 0.3643, 0.9666], ["O", 0.0025, 0.3996, 0.7606], ["O", 0.5177, 0.8195, 0.919], ["O", 0.8307, 0.1757, 0.6344], ["O", 0.9934, 0.1134, 0.8147], ["O", 0.3244, 0.1714, 0.9664], ["O", 0.9688, 0.5049, 0.9655], ["O", 0.4208, 0.1179, 0.8935], ["O", 0.6545, 0.3338, 0.631], ["O", 0.4761, 0.3486, 0.6718], ["Er", 0.8045, 0.0022, 0.6658], ["O", 0.5465, 0.2648, 0.799], ["O", 0.5265, 0.5276, 0.6293], ["O", 0.549, 0.8601, 0.6756], ["O", 0.0738, 0.9359, 0.8388], ["O", 0.3999, 0.5458, 0.686], ["O", 0.7842, 0.3816, 0.6978], ["O", 0.5268, 0.2167, 0.7281], ["O", 0.7617, 0.7843, 0.9146], ["O", 0.476, 0.9922, 0.9657], ["O", 0.3355, 0.5423, 0.9232], ["O", 0.4592, 0.7439, 0.7921], ["O", 0.2092, 0.6824, 0.7677], ["Si", 0.0264, 0.5521, 0.7713], ["Si", 0.6778, 0.6581, 0.6419], ["O", 0.2854, 0.2641, 0.7131], ["O", 0.1468, 0.1646, 0.8687], ["O", 0.6763, 0.6281, 0.6769], ["O", 0.0055, 0.2017, 0.6876], ["Si", 0.2993, 0.3213, 0.8778], ["Er", 0.9855, 0.946, 0.9145], ["Er", 0.1449, 0.5189, 0.8414], ["O", 0.3662, 0.1719, 0.6322], ["O", 0.9425, 0.6176, 0.7531], ["O", 0.5556, 0.1562, 0.6753], ["O", 0.833, 0.6527, 0.9659], ["O", 0.9188, 0.3171, 0.9073], ["Si", 0.3231, 0.4087, 0.9413], ["O", 0.5219, 0.1193, 0.8447], ["O", 0.9928, 0.0151, 0.6353], ["O", 0.8991, 0.0862, 0.7566], ["Si", 0.115, 0.1, 0.835], ["Si", 0.5168, 0.2463, 0.6521], ["Si", 0.354, 0.699, 0.9285], ["O", 0.7034, 0.3386, 0.8743], ["O", 0.7257, 0.1271, 0.7156], ["O", 0.2383, 0.7172, 0.9094], ["O", 0.0125, 0.5754, 0.8062]]}, "structure_after_r2scan": {"lattice_angstrom": [[9.228, 5.328, 0.0], [-9.228, 5.328, 0.0], [0.0, 0.0, 45.961]], "sites_fractional": [["Si", 0.0033, 0.5016, 0.5965], ["Si", 0.1654, 0.8318, 0.5968], ["Si", 0.0006, 0.0019, 0.5997], ["Si", 0.1668, 0.334, 0.599], ["Si", 0.3373, 0.6703, 0.5967], ["Si", 0.3393, 0.1657, 0.5957], ["Si", 0.5021, 0.502, 0.5939], ["Si", 0.6724, 0.8308, 0.5946], ["Si", 0.4998, 0.996, 0.5952], ["Si", 0.668, 0.3344, 0.5951], ["Si", 0.837, 0.6654, 0.594], ["Si", 0.8344, 0.1692, 0.5986], ["C", 0.1702, 0.6687, 0.5827], ["C", 0.3337, 0.9978, 0.5825], ["C", 0.17, 0.1669, 0.5849], ["C", 0.333, 0.5005, 0.5837], ["C", 0.5053, 0.8328, 0.5822], ["C", 0.5011, 0.3341, 0.5819], ["C", 0.6698, 0.6661, 0.5805], ["C", 0.8357, 0.0022, 0.5839], ["C", 0.667, 0.166, 0.5833], ["C", 0.8352, 0.4988, 0.582], ["C", 0.0015, 0.836, 0.5833], ["C", 0.0012, 0.3324, 0.5834], ["Si", 0.1674, 0.6669, 0.5418], ["Si", 0.3328, 0.9993, 0.5415], ["Si", 0.1668, 0.1664, 0.5426], ["Si", 0.3322, 0.4997, 0.542], ["Si", 0.501, 0.8331, 0.5412], ["Si", 0.4999, 0.3333, 0.541], ["Si", 0.6672, 0.6668, 0.5404], ["Si", 0.8341, 0.0008, 0.5422], ["Si", 0.6672, 0.1665, 0.5418], ["Si", 0.8336, 0.4994, 0.5412], ["Si", 0.0005, 0.8345, 0.5419], ["Si", 0.0002, 0.3327, 0.5423], ["C", 0.1667, 0.5, 0.5279], ["C", 0.3333, 0.8333, 0.5279], ["C", 0.1667, 1.0, 0.5279], ["C", 0.3333, 0.3333, 0.5279], ["C", 0.5, 0.6667, 0.5279], ["C", 0.5, 0.1667, 0.5279], ["C", 0.6667, 0.5, 0.5279], ["C", 0.8333, 0.8333, 0.5279], ["C", 0.6667, 1.0, 0.5279], ["C", 0.8333, 0.3333, 0.5279], ["C", 0.0, 0.6667, 0.5279], ["C", 0.0, 0.1667, 0.5279], ["Si", 0.1667, 0.5, 0.4867], ["Si", 0.3333, 0.8333, 0.4867], ["Si", 0.1667, 1.0, 0.4867], ["Si", 0.3333, 0.3333, 0.4867], ["Si", 0.5, 0.6667, 0.4867], ["Si", 0.5, 0.1667, 0.4867], ["Si", 0.6667, 0.5, 0.4867], ["Si", 0.8333, 0.8333, 0.4867], ["Si", 0.6667, 1.0, 0.4867], ["Si", 0.8333, 0.3333, 0.4867], ["Si", 0.0, 0.6667, 0.4867], ["Si", 0.0, 0.1667, 0.4867], ["C", 0.1667, 0.6667, 0.473], ["C", 0.3333, 0.0, 0.473], ["C", 0.1667, 0.1667, 0.473], ["C", 0.3333, 0.5, 0.473], ["C", 0.5, 0.8333, 0.473], ["C", 0.5, 0.3333, 0.473], ["C", 0.6667, 0.6667, 0.473], ["C", 0.8333, 0.0, 0.473], ["C", 0.6667, 0.1667, 0.473], ["C", 0.8333, 0.5, 0.473], ["C", 0.0, 0.8333, 0.473], ["C", 0.0, 0.3333, 0.473], ["Si", 0.1667, 0.6667, 0.4319], ["Si", 0.3333, 0.0, 0.4319], ["Si", 0.1667, 0.1667, 0.4319], ["Si", 0.3333, 0.5, 0.4319], ["Si", 0.5, 0.8333, 0.4319], ["Si", 0.5, 0.3333, 0.4319], ["Si", 0.6667, 0.6667, 0.4319], ["Si", 0.8333, 0.0, 0.4319], ["Si", 0.6667, 0.1667, 0.4319], ["Si", 0.8333, 0.5, 0.4319], ["Si", 0.0, 0.8333, 0.4319], ["Si", 0.0, 0.3333, 0.4319], ["C", 1.0, 0.5, 0.4183], ["C", 0.1667, 0.8333, 0.4183], ["C", 0.0, 0.0, 0.4183], ["C", 0.1667, 0.3333, 0.4183], ["C", 0.3333, 0.6667, 0.4183], ["C", 0.3333, 0.1667, 0.4183], ["C", 0.5, 0.5, 0.4183], ["C", 0.6667, 0.8333, 0.4183], ["C", 0.5, 1.0, 0.4183], ["C", 0.6667, 0.3333, 0.4183], ["C", 0.8333, 0.6667, 0.4183], ["C", 0.8333, 0.1667, 0.4183], ["Si", 1.0, 0.5, 0.3771], ["Si", 0.1667, 0.8333, 0.3771], ["Si", 0.0, 0.0, 0.3771], ["Si", 0.1667, 0.3333, 0.3771], ["Si", 0.3333, 0.6667, 0.3771], ["Si", 0.3333, 0.1667, 0.3771], ["Si", 0.5, 0.5, 0.3771], ["Si", 0.6667, 0.8333, 0.3771], ["Si", 0.5, 1.0, 0.3771], ["Si", 0.6667, 0.3333, 0.3771], ["Si", 0.8333, 0.6667, 0.3771], ["Si", 0.8333, 0.1667, 0.3771], ["C", 0.1667, 0.6667, 0.3634], ["C", 0.3333, 0.0, 0.3634], ["C", 0.1667, 0.1667, 0.3634], ["C", 0.3333, 0.5, 0.3634], ["C", 0.5, 0.8333, 0.3634], ["C", 0.5, 0.3333, 0.3634], ["C", 0.6667, 0.6667, 0.3634], ["C", 0.8333, 0.0, 0.3634], ["C", 0.6667, 0.1667, 0.3634], ["C", 0.8333, 0.5, 0.3634], ["C", 0.0, 0.8333, 0.3634], ["C", 0.0, 0.3333, 0.3634], ["H", 0.1667, 0.6667, 0.3401], ["H", 0.3333, 0.0, 0.3401], ["H", 0.1667, 0.1667, 0.3401], ["H", 0.3333, 0.5, 0.3401], ["H", 0.5, 0.8333, 0.3401], ["H", 0.5, 0.3333, 0.3401], ["H", 0.6667, 0.6667, 0.3401], ["H", 0.8333, 0.0, 0.3401], ["H", 0.6667, 0.1667, 0.3401], ["H", 0.8333, 0.5, 0.3401], ["H", 0.0, 0.8333, 0.3401], ["H", 0.0, 0.3333, 0.3401], ["Si", 0.994, 0.4974, 0.0007], ["Si", 0.1654, 0.8342, 0.0074], ["Si", 0.9995, 0.9988, 0.9967], ["Si", 0.1673, 0.3332, 0.9988], ["Si", 0.3338, 0.6715, 0.9986], ["Si", 0.3271, 0.1659, 0.0003], ["Si", 0.4928, 0.4945, 0.9983], ["Si", 0.6653, 0.8347, 0.999], ["Si", 0.496, 0.9978, 0.9994], ["Si", 0.6639, 0.3345, 0.0022], ["Si", 0.8307, 0.6641, 0.0006], ["Si", 0.8353, 0.1682, 0.9986], ["C", 0.1643, 0.6652, 0.0131], ["C", 0.3312, 0.0004, 0.0147], ["C", 0.1614, 0.1653, 0.0133], ["C", 0.3317, 0.5026, 0.0126], ["C", 0.4991, 0.8334, 0.0134], ["C", 0.4964, 0.3324, 0.0141], ["C", 0.6629, 0.6645, 0.0119], ["C", 0.8335, 0.0001, 0.0123], ["C", 0.6662, 0.1665, 0.0128], ["C", 0.8313, 0.4999, 0.0155], ["C", 0.9969, 0.8325, 0.0134], ["C", 0.0011, 0.3345, 0.0128], ["Si", 0.1665, 0.6658, 0.0553], ["Si", 0.3334, 0.0005, 0.0556], ["Si", 0.1649, 0.1665, 0.0542], ["Si", 0.3336, 0.5007, 0.054], ["Si", 0.5003, 0.8332, 0.0543], ["Si", 0.4991, 0.3336, 0.0548], ["Si", 0.665, 0.6654, 0.054], ["Si", 0.8338, 0.0006, 0.0538], ["Si", 0.6669, 0.1661, 0.0543], ["Si", 0.8326, 0.4996, 0.0556], ["Si", 0.9991, 0.8337, 0.0553], ["Si", 0.0002, 0.333, 0.0543], ["C", 0.1667, 0.5, 0.0684], ["C", 0.3333, 0.8333, 0.0684], ["C", 0.1667, 1.0, 0.0684], ["C", 0.3333, 0.3333, 0.0684], ["C", 0.5, 0.6667, 0.0684], ["C", 0.5, 0.1667, 0.0684], ["C", 0.6667, 0.5, 0.0684], ["C", 0.8333, 0.8333, 0.0684], ["C", 0.6667, 1.0, 0.0684], ["C", 0.8333, 0.3333, 0.0684], ["C", 0.0, 0.6667, 0.0684], ["C", 0.0, 0.1667, 0.0684], ["Si", 0.1667, 0.5, 0.1096], ["Si", 0.3333, 0.8333, 0.1096], ["Si", 0.1667, 1.0, 0.1096], ["Si", 0.3333, 0.3333, 0.1096], ["Si", 0.5, 0.6667, 0.1096], ["Si", 0.5, 0.1667, 0.1096], ["Si", 0.6667, 0.5, 0.1096], ["Si", 0.8333, 0.8333, 0.1096], ["Si", 0.6667, 1.0, 0.1096], ["Si", 0.8333, 0.3333, 0.1096], ["Si", 0.0, 0.6667, 0.1096], ["Si", 0.0, 0.1667, 0.1096], ["C", 0.1667, 0.6667, 0.1233], ["C", 0.3333, 0.0, 0.1233], ["C", 0.1667, 0.1667, 0.1233], ["C", 0.3333, 0.5, 0.1233], ["C", 0.5, 0.8333, 0.1233], ["C", 0.5, 0.3333, 0.1233], ["C", 0.6667, 0.6667, 0.1233], ["C", 0.8333, 0.0, 0.1233], ["C", 0.6667, 0.1667, 0.1233], ["C", 0.8333, 0.5, 0.1233], ["C", 0.0, 0.8333, 0.1233], ["C", 0.0, 0.3333, 0.1233], ["Si", 0.1667, 0.6667, 0.1644], ["Si", 0.3333, 0.0, 0.1644], ["Si", 0.1667, 0.1667, 0.1644], ["Si", 0.3333, 0.5, 0.1644], ["Si", 0.5, 0.8333, 0.1644], ["Si", 0.5, 0.3333, 0.1644], ["Si", 0.6667, 0.6667, 0.1644], ["Si", 0.8333, 0.0, 0.1644], ["Si", 0.6667, 0.1667, 0.1644], ["Si", 0.8333, 0.5, 0.1644], ["Si", 0.0, 0.8333, 0.1644], ["Si", 0.0, 0.3333, 0.1644], ["C", 1.0, 0.5, 0.1779], ["C", 0.1667, 0.8333, 0.1779], ["C", 0.0, 0.0, 0.1779], ["C", 0.1667, 0.3333, 0.1779], ["C", 0.3333, 0.6667, 0.1779], ["C", 0.3333, 0.1667, 0.1779], ["C", 0.5, 0.5, 0.1779], ["C", 0.6667, 0.8333, 0.1779], ["C", 0.5, 1.0, 0.1779], ["C", 0.6667, 0.3333, 0.1779], ["C", 0.8333, 0.6667, 0.1779], ["C", 0.8333, 0.1667, 0.1779], ["Si", 1.0, 0.5, 0.2191], ["Si", 0.1667, 0.8333, 0.2191], ["Si", 0.0, 0.0, 0.2191], ["Si", 0.1667, 0.3333, 0.2191], ["Si", 0.3333, 0.6667, 0.2191], ["Si", 0.3333, 0.1667, 0.2191], ["Si", 0.5, 0.5, 0.2191], ["Si", 0.6667, 0.8333, 0.2191], ["Si", 0.5, 1.0, 0.2191], ["Si", 0.6667, 0.3333, 0.2191], ["Si", 0.8333, 0.6667, 0.2191], ["Si", 0.8333, 0.1667, 0.2191], ["C", 0.1667, 0.6667, 0.2328], ["C", 0.3333, 0.0, 0.2328], ["C", 0.1667, 0.1667, 0.2328], ["C", 0.3333, 0.5, 0.2328], ["C", 0.5, 0.8333, 0.2328], ["C", 0.5, 0.3333, 0.2328], ["C", 0.6667, 0.6667, 0.2328], ["C", 0.8333, 0.0, 0.2328], ["C", 0.6667, 0.1667, 0.2328], ["C", 0.8333, 0.5, 0.2328], ["C", 0.0, 0.8333, 0.2328], ["C", 0.0, 0.3333, 0.2328], ["H", 0.1667, 0.6667, 0.2561], ["H", 0.3333, 0.0, 0.2561], ["H", 0.1667, 0.1667, 0.2561], ["H", 0.3333, 0.5, 0.2561], ["H", 0.5, 0.8333, 0.2561], ["H", 0.5, 0.3333, 0.2561], ["H", 0.6667, 0.6667, 0.2561], ["H", 0.8333, 0.0, 0.2561], ["H", 0.6667, 0.1667, 0.2561], ["H", 0.8333, 0.5, 0.2561], ["H", 0.0, 0.8333, 0.2561], ["H", 0.0, 0.3333, 0.2561], ["O", 0.016, 0.7004, 0.6828], ["O", 0.9904, 0.525, 0.8769], ["Er", 0.3316, 0.6628, 0.7095], ["Si", 0.432, 0.8404, 0.653], ["O", 0.0521, 0.7936, 0.8976], ["Si", 0.1205, 0.7038, 0.884], ["O", 0.1827, 0.337, 0.9631], ["O", 0.8015, 0.0158, 0.9192], ["O", 0.2366, 0.482, 0.8026], ["O", 0.2685, 0.432, 0.8655], ["O", 0.3264, 0.5209, 0.746], ["Si", 0.1539, 0.8327, 0.6676], ["O", 0.7515, 0.8776, 0.7946], ["O", 0.0037, 0.5074, 0.631], ["O", 0.297, 0.8105, 0.6755], ["O", 0.1947, 0.7306, 0.8519], ["O", 0.1625, 0.3326, 0.6346], ["O", 0.5563, 0.4558, 0.7223], ["O", 0.4478, 0.3125, 0.8644], ["Si", 0.5107, 0.0817, 0.8113], ["O", 0.6141, 0.898, 0.7488], ["O", 0.4681, 0.4714, 0.9626], ["O", 0.6743, 0.1781, 0.9248], ["O", 0.3588, 0.6951, 0.632], ["O", 0.8166, 0.4871, 0.9185], ["Er", 0.187, 0.1748, 0.6666], ["O", 0.8011, 0.9137, 0.7079], ["Si", 0.7654, 0.0001, 0.7312], ["Si", 0.8472, 0.3951, 0.8939], ["Si", 0.6511, 0.2117, 0.7048], ["O", 0.6628, 0.836, 0.964], ["O", 0.1301, 0.4839, 0.701], ["O", 0.3127, 0.297, 0.9139], ["Er", 0.1126, 0.3166, 0.7299], ["O", 0.8204, 0.6591, 0.6297], ["O", 0.0119, 0.9095, 0.7794], ["O", 0.363, 0.2513, 0.7632], ["Si", 0.8143, 0.1698, 0.9292], ["Si", 0.9216, 0.9888, 0.7858], ["O", 0.3227, 0.6877, 0.9637], ["O", 0.1865, 0.9864, 0.6789], ["O", 0.2683, 0.1918, 0.8164], ["Si", 0.5218, 0.2102, 0.8706], ["O", 0.5943, 0.0037, 0.7997], ["Er", 0.8497, 0.5876, 0.7112], ["Er", 0.4799, 0.1569, 0.9382], ["O", 0.3401, 0.0069, 0.7966], ["O", 0.8573, 0.1834, 0.9636], ["Si", 0.8269, 0.4995, 0.9527], ["O", 0.4865, 0.978, 0.6307], ["Si", 0.6052, 0.8724, 0.7839], ["Si", 0.673, 0.8468, 0.9287], ["Si", 0.3729, 0.1823, 0.7931], ["O", 0.1589, 0.8319, 0.6319], ["Si", 0.3112, 0.5895, 0.7764], ["Si", 0.4281, 0.2829, 0.7304], ["Er", 0.1089, 0.8077, 0.8055], ["O", 0.6872, 0.8075, 0.6315], ["Si", 0.5165, 0.4915, 0.6898], ["O", 0.9998, 0.9763, 0.9621], ["Er", 0.0022, 0.3727, 0.6635], ["O", 0.6766, 0.3603, 0.9662], ["O", 0.0052, 0.3862, 0.7591], ["O", 0.5127, 0.8092, 0.9184], ["O", 0.8324, 0.1705, 0.6344], ["O", 0.9947, 0.0985, 0.8141], ["O", 0.3243, 0.1657, 0.9659], ["O", 0.9692, 0.4968, 0.9653], ["O", 0.4236, 0.1055, 0.8957], ["O", 0.6537, 0.3306, 0.6309], ["O", 0.4764, 0.3433, 0.6717], ["Er", 0.8061, 0.9963, 0.6652], ["O", 0.5456, 0.2416, 0.7993], ["O", 0.5271, 0.5244, 0.6294], ["O", 0.5551, 0.8593, 0.675], ["O", 0.0774, 0.9229, 0.8379], ["O", 0.4046, 0.5435, 0.6867], ["O", 0.7847, 0.3718, 0.6975], ["O", 0.5262, 0.2032, 0.7273], ["O", 0.7503, 0.7647, 0.9156], ["O", 0.4756, 0.9943, 0.9653], ["O", 0.3311, 0.5336, 0.9228], ["O", 0.463, 0.7209, 0.7895], ["O", 0.2146, 0.6662, 0.7646], ["Si", 0.0314, 0.5399, 0.7694], ["Si", 0.6777, 0.6534, 0.6423], ["O", 0.2846, 0.2517, 0.7125], ["O", 0.1498, 0.1544, 0.8678], ["O", 0.6777, 0.6203, 0.6772], ["O", 0.0082, 0.1899, 0.6867], ["Si", 0.3006, 0.3101, 0.8771], ["Er", 0.9711, 0.9157, 0.9167], ["Er", 0.1488, 0.5098, 0.8406], ["O", 0.3656, 0.1682, 0.6321], ["O", 0.9471, 0.6047, 0.7512], ["O", 0.556, 0.1498, 0.6746], ["O", 0.8369, 0.6474, 0.965], ["O", 0.9221, 0.3017, 0.907], ["Si", 0.3226, 0.4016, 0.941], ["O", 0.5114, 0.0953, 0.8455], ["O", 0.9944, 0.0117, 0.6352], ["O", 0.9016, 0.0739, 0.7559], ["Si", 0.1174, 0.087, 0.8345], ["Si", 0.5168, 0.2416, 0.652], ["Si", 0.3489, 0.6896, 0.9283], ["O", 0.7017, 0.3178, 0.8739], ["O", 0.7275, 0.1169, 0.7145], ["O", 0.2306, 0.7044, 0.9094], ["O", 0.0218, 0.5676, 0.8044]]}, "definitions": "The barrier for holes is the channel's valence edge less the insulator's, and that for electrons is the insulator's conduction edge less the channel's. By our own rule, the glass's valence edge passes over one filled level for every 20 anions, which in oxides usually puts it 0.2 to 0.7 eV under the highest, and with nitrogen can put it further. Its conduction edge passes over up to as many empty levels that are spread over fewer than ten atoms.", "run_times": ["r²SCAN and HSE06 on the channel's crystal in our DFT code (8 atoms): 8 s on 16 vCPUs (Intel Xeon).", "melt, quench and vibrations of the glass with PET-MAD, 6 runs (114 atoms): 875 to 1,836 s each on 4 vCPUs (AMD EPYC, Intel Xeon).", "r²SCAN relaxation of the glass in our DFT code, 6 runs (114 atoms): 257 to 778 s each on 16 vCPUs (AMD EPYC, Intel Xeon).", "levels of the glass in our DFT code, once with HSE06 and twice with dielectric-dependent PBE0, 6 runs (114 atoms): 274 to 565 s each on 16 vCPUs (AMD EPYC).", "melt and quench of the insulator on the channel with PET-MAD, 10 runs (277 atoms): 993 to 1,587 s each on 16 vCPUs (AMD EPYC).", "r²SCAN relaxation of the stack in our DFT code, 10 runs (373 atoms): 217 to 837 s each on 16 vCPUs (AMD EPYC, Intel Xeon)."]}